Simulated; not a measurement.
{"formula": "BaO", "space_group": "Fm-3m", "property": "point defect", "of": {"defect": "F on O's site"}, "method": {"name": "HSE06 supercell at one k-point, with the atoms held where r²SCAN left them after a search in PBEsol, and corrected for its size", "program": "VASP 6.6.1, with our DFT code for the band gap and the permittivities, and pydefect 0.10.1 for the correction", "known_error": "Twenty donors' levels were 0.13 eV from measured ones on average, but the eight deeper than 0.1 eV were 0.3 off and the worst 1.2."}, "notes": ["Charges from +1 to −1 were calculated, in a supercell of 54 atoms whose images lie 11.8 Å apart. There, at one mean-value k-point, away from Γ, VASP relaxed seven defect structures with PBEsol, and then, with r²SCAN, the best at each charge that the defect held. A relaxation stops, often at its first step in the second functional, once it is predicted to gain under 4 meV more in the first or 8 meV in the second, and that gain is counted. One that runs out of steps may have up to 50 meV left. The size correction (after Kumagai and Oba) uses a static permittivity of 59.", "Only the nearest neighbours are listed, so longer bonds may be left out.", "The remaining notes are on the crystal's structure and ground state.", "The gap in r²SCAN is typically 20 to 30% too narrow, by our tests."], "caution": "Some of these results are doubtful; see the notes after them.", "values": {"host_band_gap_eV": 3.32, "stable_charges": [1, 0], "transition_levels": [{"charges": "+1/0", "above_valence_band_eV": 3.32, "below_conduction_band_eV": 0.0, "kind": "shallow donor"}]}, "structure": {"cell": {"a": 5.544}, "sites": [["Ba", "4a", 0, 0, 0], ["O", "4b", 0.5, 0.5, 0.5]], "relaxed_in": "r²SCAN", "starting_structure": "a measured one from the Crystallography Open Database"}, "ground_state": {"method": "r²SCAN", "program": "our DFT code", "energy_above_hull_meV_per_atom": 0, "magnetic_order": "none"}, "notes_on_the_results": {"notes": ["VASP then ran HSE06 on two of the defect's structures and on the perfect cell, with the atoms held. Those are the states that were stable in r²SCAN or might become so, and the hybrid hasn't tested any other charge. The valence-band top is the perfect cell's highest level, moved by r²SCAN's step from its k-point to the true top, and the gap of 3.3 eV is HSE06's by our DFT code.", "As the Fermi level rises through the gap, the defect's charge goes from +1 to 0. (+1/0) is shallow: no deeper state of its electron was found, and a hydrogen-like model with a calculated band mass of 0.47 free-electron masses binds it by under 0.01 eV. No negative state was found to be stable in the gap.", "Counting from the valence-band top, the study from r²SCAN's energies, in the same gap, has (+1/0) shallow, under 0.01 eV from the conduction-band bottom by a hydrogen-like model.", "At a charge of +1, it has 6 Ba at 2.85 Å, where O had 6 Ba at 2.77 Å.", "In HSE06 some of the charge is in a band at a charge of 0, so that state is left out.", "At a charge of −1 the extra electrons spread widely from each of the search's usual starting structures that settled in PBEsol, whose conduction band lies too low. So three distorted starting structures were relaxed again at a k-point where that band lies 0.32 eV higher. None gave a settled structure with those electrons localised in the gap. A DX centre isn't ruled out.", "These further numbers aren't settled. A state at a charge of 0 isn't counted, since some of the charge is in a band. If it is counted, then by HSE06's own states, at +1 and 0, (+1/0) lies 0.16 eV inside the conduction band. The energy of so spread an electron depends on the cell. At its one k-point, the perfect crystal's lowest empty level lies 0.37 eV above the conduction-band bottom, and the electron gains up to 0.11 eV by exchange with itself.", "A shallow level's depth isn't the hybrid's own, since the model takes its mass and permittivity from the study in r²SCAN. HSE06 often makes so wide a gap too narrow, by a few tenths of an eV or, in the widest, by over 2 eV, so levels may lie further from one edge or both than is given, and one just inside the true gap may be missed."]}, "run_times": {"this_property": ["Our DFT code, r²SCAN single point (2 atoms, 6×6×6 k-mesh): 3 s on 4 vCPUs (Intel Xeon).", "Our DFT code, HSE06 single point (2 atoms, 6×6×6 k-mesh): 3 s on 16 vCPUs (AMD EPYC).", "Our DFT code, r²SCAN single point with band energies (2 atoms, 432 k-points, bands at 4 k-points): 3 s on 4 vCPUs (Intel Xeon).", "Our DFT code, r²SCAN DFPT Γ-point phonons, permittivity and Born charges with their ground state (2 atoms, 7×7×7 k-mesh, further k-points of its own for the field's response): 7 s on 4 vCPUs (Intel Xeon).", "pydefect, finite-size charge corrections, 7 runs: 1 to 2 s each on 4 vCPUs (AMD EPYC), summing to 10 s.", "Its runs, timed or not, include those on the perfect crystal, and the semilocal search for the defect's structures."]}}